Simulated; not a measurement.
{"formula": "Na3Cd2SbS6", "space_group": "C2/m", "property": "band gap", "method": {"name": "HSE06, without phonons or spin–orbit coupling, but for the values that name the coupling", "program": "dft", "known_error": "In our tests on 150 semiconductors to which it gave 1 to 4 eV, HSE06 missed the measured gap by 0.3 eV on average, and was up to about 1 eV too narrow in ionic ones."}, "notes": ["HSE06's band edges were sought on its k-mesh, at points where the ground state's bands lie at or near their edges, and where its own levels pointed to a narrower gap. So a place that symmetry doesn't fix is usually taken from those bands, and is only rough.", "The change that spin–orbit coupling makes to the gap is from HSE06 made self-consistent with it.", "Coordinates of k are in the reciprocal axes of the conventional cell."], "values": {"band_gap_eV": 1.65, "gap_type": "indirect", "valence_top_at": "near k = (0.33, 0, −0.61)", "conduction_bottom_at": "Γ", "least_direct_gap_eV": 1.76, "least_direct_gap_at": "near k = (0.63, 0, −0.53)", "band_gap_with_spin_orbit_eV": 1.65, "least_direct_gap_with_spin_orbit_eV": 1.77}, "structure": {"cell": {"a": 6.68, "b": 11.556, "c": 6.968, "beta": 108.84}, "sites": [["Na", "2a", 0, 0, 0], ["Na", "4g", 0, 0.3331, 0], ["Cd", "4h", 0, 0.1667, 0.5], ["Sb", "2d", 0, 0.5, 0.5], ["S", "4i", 0.2621, 0, 0.7174], ["S", "8j", 0.2292, 0.3439, 0.7219]], "relaxed_in": "r²SCAN", "starting_structure": "a calculated one from the Alexandria database"}, "ground_state": {"method": "r²SCAN", "program": "dft", "energy_above_hull_meV_per_atom": 15, "band_gap_eV": 1.1, "band_gap_with_spin_orbit_eV": 1.1, "magnetic_order": "none"}, "run_times": {"this_property": ["HSE06 single point with band energies, 2 runs (12 atoms): 10 s (20 k-points, bands at 2 k-points) and 25 s (63 k-points, bands at 10 k-points) on 16 vCPUs (Intel Xeon).", "HSE06+SOC single point with band energies (12 atoms, 20 k-points, bands at 2 k-points): 65 s on 16 vCPUs (Intel Xeon).", "Together these used 27 vCPU-minutes."]}}